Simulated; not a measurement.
{"material": "amorphous Si₇₀P₃₀ oxide", "family": "silicate glasses and oxynitrides", "design": {"base": "Si", "second": "P", "second_percent": 30, "third": null, "third_percent": 0, "fourth": null, "fourth_percent": 0, "nitrogen": 0}, "nominal_atomic_percent": {"O": 68.25, "P": 9.52, "Si": 22.22}, "method": "One cell of this glass, which learned potentials quenched from the melt and DFT then relaxed. One cell's values scatter about the glass's. Springs kept the hot anions from pairing. So fast a quench leaves more disorder than a real glass has, and the composition may really crystallise or unmix. VASP then calculated the cells in r²SCAN+rVV10 at one k-point, without spin. A cell counts as relaxed if no force is over 0.15 eV/Å. A learned potential proposes how the ions follow a strain or a field, and directions in which it slides are pinned. That can leave one cell's modulus a fifth too high. The moduli are Voigt's averages, an upper bound. Neighbours are counted within 1.32 times the cation's usual distance to its three nearest anions, and their means are over the cations. The mean bond length averages each kind of bond's median. The formation energy is from the elements' crystals and molecules, whose runs had their own cutoff and k-meshes, with no correction. The electrons' responses are plain r²SCAN's. The spectrum is of independent electrons on a finer mesh, with the empty bands raised by HSE06's shift. Tauc's line is fitted where α is 30,000 to 200,000 per cm, and no gap is given where it ends well below the cells' lowest transitions. The index is at 633 nm, from ε∞ in a finite field, with that spectrum's dispersion.", "check_against_measurements": {"summary": "Against measurements on dense films and bulk glasses of oxides and oxynitrides, this method's mean error, and its root-mean-square error in a change, were: density 1% low and 5% (45 cases); Young's modulus 18% low and 21% (29 cases); index 1% high and 3% (34 cases); dielectric constant κ 3% low and 37% (76 cases); Tauc gap 13% low and 23% (31 cases, and 1 with no value). Over amorphous materials of all sorts, they were 1% high and 2% for 50 bond lengths, and 1% high and 13% for 53 coordination numbers. No formation energy or thermal conductivity was compared.", "properties": {"density": {"bar": "met", "least_change_taken_as_resolved": "12%"}, "Young's modulus": {"bar": "missed, with an error in a change of 21% (23% among films), against a bar of 11% and 64% for predicting no change", "least_change_taken_as_resolved": "26%"}, "refractive index": {"bar": "missed, with an error in a change of 4.1% among films, against a bar of 3.5% and 19% for predicting no change", "least_change_taken_as_resolved": "7%"}, "dielectric constant κ": {"bar": "missed, with an error in a change of 37% (45% among films), against a bar of 15% and 90% for predicting no change", "least_change_taken_as_resolved": "57%"}, "Tauc gap": {"bar": "missed, with an error in a change of 23%, against a bar of 9% and 39% for predicting no change", "least_change_taken_as_resolved": "26%"}, "mean bond length": {"bar": "missed, with an error in a change of 2.7% among films, against a bar of 2% and 22% for predicting no change", "least_change_taken_as_resolved": "4%"}, "mean coordination number": {"bar": "missed, with an error in a change of 13% (15% among films), against a bar of 10% and 69% for predicting no change", "least_change_taken_as_resolved": "17%"}}}, "atoms_in_the_cell": {"O": 71, "P": 10, "Si": 23}, "density_g_per_cm3": 2.249, "youngs_modulus_gpa": 49.94, "mean_coordination": 4.03, "mean_bond_length_angstrom": 1.604, "formation_energy_ev_per_atom": -2.71, "bulk_modulus_gpa": 37.299, "shear_modulus_gpa": 19.556, "failures": [], "structure_from_the_learned_potential": {"cubic_cell_side_angstrom": 11.519, "positions_angstrom": {"O": [[5.57, 9.105, 2.518], [0.616, 11.446, 2.321], [4.219, 4.524, 1.927], [2.7, 7.706, 10.909], [10.05, 0.245, 3.752], [4.137, 7.636, 8.892], [6.398, 6.949, 1.418], [5.673, 11.28, 7.759], [3.542, 9.631, 7.391], [7.828, 9.875, 7.688], [11.026, 6.551, 7.235], [10.113, 11.398, 8.486], [1.633, 7.733, 8.061], [2.62, 1.931, 2.793], [7.936, 6.789, 5.939], [9.864, 1.438, 10.452], [5.482, 3.348, 11.446], [7.972, 9.049, 1.387], [7.101, 0.107, 2.897], [7.579, 7.749, 3.621], [4.975, 1.864, 2.002], [9.009, 5.075, 7.783], [7.378, 3.327, 6.693], [10.856, 4.665, 0.701], [4.963, 6.386, 10.845], [9.614, 6.833, 0.181], [11.091, 9.001, 7.828], [1.406, 9.084, 1.108], [9.547, 7.088, 9.053], [3.231, 0.743, 7.792], [7.32, 5.065, 11.364], [1.841, 1.414, 9.726], [6.615, 1.327, 5.098], [10.667, 10.862, 6.056], [0.54, 6.741, 11.109], [7.354, 7.432, 10.459], [7.879, 2.476, 0.142], [1.176, 2.418, 0.674], [3.801, 11.082, 2.818], [9.356, 2.522, 8.213], [9.206, 9.212, 10.583], [0.127, 2.393, 3.155], [7.698, 0.63, 8.906], [8.061, 10.794, 5.104], [6.503, 10.151, 9.802], [8.769, 5.212, 2.583], [5.597, 10.608, 4.696], [3.063, 0.698, 0.508], [8.164, 3.329, 4.171], [2.66, 6.678, 1.588], [9.972, 1.469, 1.52], [6.662, 3.766, 2.302], [4.924, 8.795, 11.042], [0.09, 6.935, 1.802], [3.491, 7.188, 6.343], [7.201, 3.594, 9.281], [0.71, 11.313, 11.318], [8.344, 11.381, 0.272], [11.057, 4.981, 9.27], [4.082, 10.71, 9.734], [6.749, 5.389, 4.127], [1.083, 2.092, 7.389], [9.108, 1.521, 5.806], [3.463, 6.081, 3.949], [1.095, 11.135, 8.03], [1.744, 4.403, 2.596], [10.416, 9.935, 1.207], [0.761, 8.155, 5.713], [5.445, 11.104, 0.39], [3.667, 8.813, 4.236], [5.612, 7.309, 5.011]], "P": [[5.232, 10.318, 10.721], [7.028, 10.814, 8.444], [0.372, 7.866, 7.085], [4.09, 7.592, 10.439], [7.697, 4.475, 3.209], [10.229, 5.825, 8.436], [6.86, 11.472, 4.328], [7.073, 6.822, 4.781], [10.975, 6.112, 0.613], [1.72, 1.077, 8.201]], "Si": [[2.997, 5.419, 2.525], [9.299, 1.134, 8.996], [4.111, 10.952, 8.102], [3.641, 0.955, 2.011], [8.966, 7.63, 10.449], [10.959, 1.011, 2.7], [6.543, 6.445, 11.428], [1.658, 1.119, 11.337], [11.124, 10.606, 7.569], [4.626, 9.915, 3.528], [6.894, 8.255, 2.232], [0.444, 10.373, 1.108], [3.99, 7.326, 4.814], [8.999, 1.339, 0.289], [9.51, 0.065, 5.221], [5.271, 3.367, 1.551], [1.45, 7.465, 0.811], [6.994, 3.564, 10.89], [7.808, 2.407, 5.449], [1.397, 2.861, 2.263], [8.977, 9.933, 0.51], [8.235, 3.661, 8.03], [3.164, 8.067, 7.62]]}}, "structure_relaxed_by_dft": {"cubic_cell_side_angstrom": 11.559, "positions_angstrom": {"O": [[5.603, 9.138, 2.532], [0.608, 11.481, 2.314], [4.24, 4.554, 1.915], [2.729, 7.739, 10.958], [10.102, 0.258, 3.777], [4.137, 7.669, 8.926], [6.419, 6.984, 1.414], [5.688, 11.329, 7.803], [3.549, 9.672, 7.424], [7.849, 9.941, 7.707], [11.074, 6.589, 7.29], [10.14, 11.436, 8.527], [1.638, 7.777, 8.086], [2.619, 1.922, 2.794], [7.931, 6.803, 5.951], [9.885, 1.439, 10.494], [5.512, 3.35, 11.48], [8.002, 9.081, 1.393], [7.12, 0.137, 2.923], [7.602, 7.758, 3.626], [4.976, 1.88, 1.998], [9.06, 5.096, 7.81], [7.427, 3.343, 6.724], [10.902, 4.703, 0.714], [4.983, 6.42, 10.872], [9.663, 6.865, 0.18], [11.128, 9.036, 7.869], [1.409, 9.121, 1.087], [9.583, 7.099, 9.097], [3.229, 0.737, 7.835], [7.327, 5.084, 11.415], [1.846, 1.397, 9.76], [6.636, 1.317, 5.145], [10.689, 10.901, 6.093], [0.553, 6.763, 11.148], [7.388, 7.452, 10.502], [7.915, 2.492, 0.15], [1.185, 2.417, 0.671], [3.833, 11.124, 2.824], [9.394, 2.524, 8.241], [9.229, 9.242, 10.618], [0.134, 2.394, 3.155], [7.721, 0.638, 8.94], [8.092, 10.835, 5.108], [6.524, 10.2, 9.83], [8.788, 5.189, 2.582], [5.631, 10.642, 4.708], [3.065, 0.684, 0.51], [8.147, 3.325, 4.186], [2.666, 6.701, 1.593], [10.001, 1.458, 1.527], [6.669, 3.777, 2.313], [4.958, 8.822, 11.056], [0.096, 6.97, 1.799], [3.513, 7.235, 6.36], [7.263, 3.615, 9.325], [0.703, 11.349, 11.351], [8.368, 11.419, 0.271], [11.097, 5.0, 9.3], [4.103, 10.737, 9.771], [6.775, 5.404, 4.125], [1.078, 2.08, 7.427], [9.131, 1.519, 5.825], [3.471, 6.11, 3.953], [1.087, 11.171, 8.066], [1.771, 4.404, 2.592], [10.447, 9.967, 1.197], [0.748, 8.188, 5.751], [5.465, 11.127, 0.388], [3.693, 8.849, 4.246], [5.626, 7.317, 4.992]], "P": [[5.256, 10.351, 10.755], [7.048, 10.865, 8.476], [0.37, 7.905, 7.125], [4.109, 7.625, 10.471], [7.708, 4.473, 3.218], [10.27, 5.848, 8.472], [6.886, 11.518, 4.35], [7.086, 6.837, 4.781], [11.023, 6.146, 0.614], [1.719, 1.068, 8.237]], "Si": [[3.012, 5.439, 2.527], [9.329, 1.138, 9.033], [4.124, 10.993, 8.139], [3.652, 0.953, 2.011], [9.0, 7.657, 10.489], [10.997, 1.011, 2.704], [6.56, 6.47, 11.466], [1.661, 1.112, 11.371], [11.152, 10.645, 7.606], [4.655, 9.954, 3.537], [6.923, 8.284, 2.238], [0.435, 10.403, 1.102], [4.003, 7.356, 4.821], [9.022, 1.34, 0.295], [9.543, 0.062, 5.237], [5.284, 3.382, 1.547], [1.466, 7.497, 0.808], [7.029, 3.577, 10.933], [7.827, 2.409, 5.478], [1.404, 2.864, 2.263], [9.001, 9.967, 0.507], [8.285, 3.677, 8.061], [3.174, 8.104, 7.644]]}}, "run_times": ["melt and quench on the learned potential PET-MAD-S 1.6 (with VASP's single points, to correct its pressure), 6 runs (101 to 104 atoms): 3,618 to 8,738 s each on 4 vCPUs (AMD EPYC, Intel Xeon).", "r²SCAN+rVV10 relaxation in VASP, 6 runs (101 to 104 atoms): 290 to 965 s each on 16 vCPUs (AMD EPYC, Intel Xeon).", "r²SCAN response to a field in VASP, 4 runs (101 to 104 atoms): 1,064 to 1,726 s each on 16 vCPUs (AMD EPYC, Intel Xeon).", "r²SCAN response to a field in VASP (again, by damped steps, as the Born charges had missed their sum rule), 2 runs (101 to 104 atoms): 2,290 to 2,429 s each on 16 vCPUs (AMD EPYC).", "r²SCAN+rVV10 force constants in VASP, 4 runs (101 to 104 atoms): 451 to 688 s each on 16 vCPUs (AMD EPYC).", "r²SCAN+rVV10 elastic constants in VASP, 5 runs (101 to 104 atoms): 725 to 1,408 s each on 16 vCPUs (AMD EPYC, Intel Xeon).", "HSE06 levels in VASP, 4 runs (101 to 104 atoms): 146 to 244 s each on 16 vCPUs (AMD EPYC, Intel Xeon).", "r²SCAN optical spectrum in VASP, 4 runs (101 to 104 atoms): 413 to 1,390 s each on 16 vCPUs (AMD EPYC).", "r²SCAN+rVV10 elastic constants in VASP, with no result: 1,233 s on 16 vCPUs (AMD EPYC)."]}